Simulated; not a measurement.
{"formula": "BaSr2Te3", "space_group": "P-3m1", "property": "Seebeck coefficient against doping and temperature", "of": {"carriers": "holes"}, "method": {"name": "Boltzmann equation at a constant relaxation time, on HSE06's bands with spin–orbit coupling, as our own script fitted them to its levels and r²SCAN's", "program": "The DFT code and BoltzTraP2 26.3.1", "known_error": "In our only tests with gaps over 1 eV in r²SCAN, on three oxides and TiCoSb, whose gaps reach 2.2 eV, it fell short of all 14 measured coefficients, typically by a third. Our checks add no k-points between the lines that a note describes, so a value can occasionally be off by several times what they show, above all where many bands cross near an edge, as in a supercell."}, "notes": ["Each mass is that of one parabolic band with as many holes and the same conductivity or Seebeck coefficient.", "The values without an axis are for grains of all orientations side by side.", "While one sign of carrier conducts, the coefficient depends on how the relaxation time changes with energy, and not on its length. The second set of values has scattering in proportion to the density of states, which in doped crystals missed measurements by more, nearly always falling short, and sometimes had the wrong sign.", "The highest power factor is sought among the dopings of 10¹⁷ to 10²¹ per cm³ that give the coefficient the carriers' own sign, and leave the Fermi level within 0.5 eV of the gap.", "Doping only moves the Fermi level in the static crystal's bands, which is crude at 10²¹ per cm³. Phonon drag and polarons are left out, and whether the crystal can be so doped or so heated isn't calculated.", "The remaining notes are on the crystal's structure and ground state.", "The gap in r²SCAN+rVV10 is typically 20 to 30% too narrow, by our tests.", "With spin–orbit coupling a gap in r²SCAN+rVV10 is usually too narrow, so it needn't be nearer the real one than the gap without."], "structure": {"cell": {"a": 4.794, "c": 11.76}, "sites": [["Ba", "1a", 0, 0, 0], ["Sr", "2d", "1/3", "2/3", 0.3389], ["Te", "1b", 0, 0, 0.5], ["Te", "2d", "1/3", "2/3", 0.8218]], "relaxed_in": "r²SCAN+rVV10", "starting_structure": "a calculated one from the Open Quantum Materials Database"}, "values": {"net_doping_per_cm3": [1e+18, 1e+19, 1e+20, 1e+21], "seebeck_coefficient_microvolt_per_K": {"300 K": [458, 264, 102, 22], "600 K": [555, 358, 176, 49], "900 K": [612, 415, 225, 77]}, "seebeck_coefficient_with_scattering_by_density_of_states_microvolt_per_K": {"300 K": [395, 208, 61, -4], "600 K": [492, 297, 120, 4], "900 K": [547, 350, 163, 17]}, "seebeck_coefficient_by_axis_microvolt_per_K": {"a": {"300 K": [460, 265, 102, 26], "600 K": [555, 358, 176, 54], "900 K": [614, 416, 227, 82]}, "c": {"300 K": [453, 262, 102, 11], "600 K": [554, 357, 175, 40], "900 K": [610, 412, 222, 68]}}, "conductivity_over_relaxation_time_1e18_per_ohm_m_s": {"300 K": [0.055, 0.54, 5.0, 36], "600 K": [0.05, 0.49, 4.7, 34], "900 K": [0.045, 0.45, 4.3, 32]}, "conductivity_over_relaxation_time_by_axis_1e18_per_ohm_m_s": {"a": {"300 K": [0.054, 0.54, 5.0, 37], "600 K": [0.05, 0.49, 4.7, 35], "900 K": [0.045, 0.45, 4.3, 33]}, "c": {"300 K": [0.055, 0.54, 5.0, 35], "600 K": [0.05, 0.49, 4.7, 33], "900 K": [0.045, 0.45, 4.3, 30]}}, "undoped_seebeck_coefficient_microvolt_per_K": {"900 K": -319}, "undoped_seebeck_coefficient_with_scattering_by_density_of_states_microvolt_per_K": {"900 K": -235}, "undoped_seebeck_coefficient_by_axis_microvolt_per_K": {"a": {"900 K": -326}, "c": {"900 K": -306}}, "undoped_conductivity_over_relaxation_time_1e18_per_ohm_m_s": {"900 K": 2.4e-05}, "undoped_conductivity_over_relaxation_time_by_axis_1e18_per_ohm_m_s": {"a": {"900 K": 2.4e-05}, "c": {"900 K": 2.3e-05}}, "undoped_carriers_of_each_sign_per_cm3": {"900 K": 200000000000000.0}, "fermi_level_below_the_valence_band_top_eV": {"300 K": [-0.07, 0.0, 0.1, 0.38], "600 K": [-0.2, -0.08, 0.07, 0.36], "900 K": [-0.35, -0.17, 0.02, 0.34]}, "conductivity_mass_in_electron_masses": {"300 K": [0.52, 0.52, 0.56, 0.78], "600 K": [0.57, 0.57, 0.6, 0.82], "900 K": [0.62, 0.63, 0.65, 0.88]}, "seebeck_mass_in_electron_masses": {"300 K": [0.76, 0.76, 0.79, 0.72], "600 K": [0.8, 0.81, 0.83, 0.83], "900 K": [0.84, 0.84, 0.86, 0.9]}, "highest_power_factor_over_relaxation_time_1e10_W_per_m_K2_s": {"300 K": 5.4, "600 K": 15, "900 K": 26}, "doping_at_that_power_factor_per_cm3": {"300 K": 6e+19, "600 K": 2e+20, "900 K": 3e+20}, "seebeck_coefficient_at_that_power_factor_microvolt_per_K": {"300 K": 133, "600 K": 133, "900 K": 148}, "gap_of_these_bands_eV": 2.04}, "ground_state": {"method": "r²SCAN+rVV10", "program": "dft", "energy_above_hull_meV_per_atom": 6, "magnetic_order": "none"}, "notes_on_the_results": {"notes": ["The bands are r²SCAN's, corrected by a fit to HSE06's own levels at 37 k-points. Near the edges the fit misses a point that is left out of it by about 4 meV, on average.", "The bands have a gap of 2.04 eV, against a gap of 1.75 eV in r²SCAN with spin–orbit coupling.", "Within 0.3 eV of their top, the valence bands have maxima at Γ (one valley) and at Γ (one valley, 0.02 eV lower).", "The sums count the calculated bands' states within 1.2 eV of the band edges, with BoltzTraP2's limit on the Fermi function's argument (fd._FD_XMAX) set to 60. For the second set, our script finds the mean squared velocity at each energy in bins of 0.005 meV, on up to eight randomly shifted k-meshes.", "BoltzTraP2 interpolated the bands from 500 k-points that symmetry leaves distinct, and misses further points near the edges by about 2 meV. The crystal's lattice planes lie up to 11.8 Å apart, so each k-point near a band edge was put on a line of 12 across the zone, at right angles to those planes. As a check, the sums were repeated with lines of half as many, and with a Fourier series that is smoother from one line to the next, each time with other random shifts. That changes the given tables of Seebeck coefficients and conductivities by 5% or less, with a coefficient's size taken as at least 86 μV/K and at most 500.", "The undoped values hang on the gap, and the coefficient above all on the assumption that electrons and holes have the same relaxation time. At 900 K they hold only for a perfect crystal, since a real one's defects can outnumber so few carriers. At 300 and 600 K so few carriers cross the gap that they aren't given."]}, "run_times": {"this_property": ["r²SCAN single point, 2 runs (6 atoms): 7 s (50 k-points) and 9 s (243 k-points) on 4 vCPUs (AMD EPYC).", "r²SCAN single point with band energies, 2 runs (6 atoms, 50 k-points): 9 s (bands at 52 k-points) and 9 s (bands at 20 k-points) on 4 vCPUs (AMD EPYC).", "r²SCAN+SOC single point with band energies, 3 runs (6 atoms, 50 k-points): from 13 s (bands at 31 k-points) to 23 s (bands at 102 k-points) on 16 vCPUs (AMD EPYC), summing to 57 s.", "r²SCAN+SOC single point with band energies, 2 runs (6 atoms, 50 k-points): 11 s (bands at 7 k-points) and 13 s (bands at 4 k-points) on 4 vCPUs (AMD EPYC).", "Gaussian-process model of a hybrid's correction to the bands, 3 runs: 1 to 2 s each on 4 vCPUs (AMD EPYC), summing to 4 s.", "HSE06+SOC single point with band energies, 2 runs (6 atoms, 36 k-points, light settings): 77 s (bands at 12 k-points) and 1.7 min (bands at 18 k-points) on 16 vCPUs (AMD EPYC).", "r²SCAN+SOC single point with band energies, 2 runs (6 atoms, 50 k-points, bands at 150 k-points): 55 to 67 s each on 16 vCPUs (Intel Xeon).", "BoltzTraP2, band interpolation and Boltzmann transport, 3 runs (6 atoms, 8 bands): from 13 s (401 irreducible k-points) to 15 s (500 irreducible k-points) on 4 vCPUs (AMD EPYC), summing to 42 s.", "BoltzTraP2, band interpolation and search for valleys (6 atoms, 8 bands, 206 irreducible k-points): 2 s on 4 vCPUs (AMD EPYC).", "Together these used 1.7 vCPU-hours."]}}